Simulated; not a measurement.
{"formula": "Rb3SmDy2S6", "space_group": "C2/m", "property": "band gap", "method": {"name": "HSE06, without phonons or spin–orbit coupling", "program": "our DFT code", "known_error": "In our tests on six semiconductors with 4f electrons in the core, HSE06's gap was narrower than the measured one, mostly an edge of absorption, by 0.35 eV on average and by up to 0.6."}, "notes": ["HSE06's band edges were sought on its k-mesh, at points where the ground state's bands lie at or near their edges, and where its own levels pointed to a narrower gap. So a place that symmetry doesn't fix is usually taken from those bands, and is only rough.", "Real 4f levels can lie within the gap, and absorb light below it.", "Coordinates of k are in the reciprocal axes of the conventional cell.", "The remaining notes are on the crystal's structure and ground state.", "Sm and Dy are calculated as trivalent, with their 4f electrons held in the core, so those moments and levels are left out. Their PAW files are pslibrary's, regenerated with an added f projector that was set by agreement with VASP.", "Sm's empty 4f level may really lie below the conduction band, and narrow the gap."], "structure": {"cell": {"a": 7.046, "b": 12.204, "c": 7.969, "beta": 107.15}, "sites": [["Rb", "2a", 0, 0, 0], ["Rb", "4g", 0, 0.3344, 0], ["Sm", "2d", 0, 0.5, 0.5], ["Dy", "4h", 0, 0.1668, 0.5], ["S", "4i", 0.2261, 0, 0.6947], ["S", "8j", 0.2345, 0.3306, 0.6951]], "relaxed_in": "r²SCAN+rVV10", "starting_structure": "a calculated one from the Alexandria database"}, "values": {"band_gap_eV": 3.17, "gap_type": "indirect", "valence_top_at": "Γ", "conduction_bottom_at": "zone-boundary point k = (0, 1, 0)", "least_direct_gap_eV": 3.56, "least_direct_gap_at": "near k = (0.5, 0.39, −0.5)"}, "ground_state": {"method": "r²SCAN+rVV10", "program": "our DFT code", "energy_above_hull_meV_per_atom": 1, "band_gap_eV": 2.57, "magnetic_order_without_4f_moments": "none"}, "run_times": {"this_property": ["Our DFT code, HSE06 single point with band energies (12 atoms, 30 k-points, bands at 5 k-points): 4.9 min on 16 vCPUs (Intel Xeon)."]}}